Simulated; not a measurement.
{"formula": "ZnGa2S4", "space_group": "I-4", "property": "the band gap in LAK, TASK, mTASK or HLE17, semilocal stand-ins for a hybrid", "method": {"name": "a meta-GGA made for gaps, starting from the crystal as relaxed in r²SCAN", "program": "VASP 6.6.1", "settings": {"functional": "LAK"}, "run_in": "LAK", "in_general": "Each meta-GGA is self-consistent on the ground state's structure and magnetic order, without spin–orbit coupling. Against measured gaps, our mean signed errors for s–p semiconductors and for insulators over 4.5 eV were: TASK +0.1 and −0.5 eV, mTASK +0.4 and +0.5, LAK −0.2 and −2.4, HLE17 −0.3 and −1.7, and r²SCAN −0.6 and −2.5. All were low for oxides with empty d shells, and TASK averaged −0.7 in oxides and fluorides. VASP gives the levels, and our own scripts find the band edges. Any check in GPAW calls Libxc through a wrapper of our own for LAK and HLE17, and makes some of its PAW files afresh."}, "values": {"band_gap_in_LAK_in_eV": 3.36, "excess_of_the_least_direct_gap_over_the_band_gap_in_LAK_in_eV": 0}, "structure": {"cell": {"a": 5.311, "c": 10.399}, "sites": [["Zn", "2a", 0, 0, 0], ["Ga", "2b", 0, 0, 0.5], ["Ga", "2c", 0, 0.5, 0.25], ["S", "8g", 0.241, 0.2503, 0.6301]], "relaxed_in": "r²SCAN", "starting_structure": "a calculated one from the Materials Project"}, "notes_on_the_results": {"notes": ["Band gap in LAK, by VASP, on the structure that r²SCAN gave: 3.36 eV, direct, at Γ.", "Band gap in r²SCAN itself, by our DFT code in the ground state: 2.93 eV, direct, at Γ."]}, "run_times": {"this_calculation": ["VASP, LAK ground state and band-edge search (7 atoms, 75 k-points): 2.0 min on 16 vCPUs (AMD EPYC)."]}}